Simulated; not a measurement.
{"material": "amorphous Si₀.₇Hf₀.₃O₂ on Ga₂AsP", "family": "amorphous insulators on silicon, germanium and other cubic channels", "design": {"channel": "Ga2AsP", "host": "Si", "guest": "Hf", "share": 0.3, "nitrogen": 0}, "what": "one periodic stack of amorphous Si₀.₇Hf₀.₃O₂ and Ga₂AsP(001), with two interfaces", "formula": "Ga48Hf13As20O100P20Si31", "method": "A stack is periodic, with two abrupt interfaces on Ga₂AsP(001), and has no native oxide, interlayer, hydrogen or fixed charge. Both of the channel's faces end in Ga. The insulator has just enough extra anions to take the electrons of the faces' cut bonds. The channel is an unstrained, ordered cell of eight atoms, and not a random alloy. The insulator was melted and quenched between the faces by the learned potential PET-MAD, with every mass set to 25 u, under restraints that keep the channel whole, its back bonds free of anions, the anions apart and the film unpolarised. Then r²SCAN relaxed it for up to about eight steps at one k-point, with the channel's inner planes held, and lined up the two sides by the potentials at their atoms. The insulator's edges are medians over 6 cells of the glass alone, which PET-MAD quenched and r²SCAN relaxed. They are from PBE0 with 1/ε∞ of exact exchange, in one snapshot of PET-MAD's zero-point and 300 K vibrations. The channel's edges are HSE06's at r²SCAN's lattice, with the valence edge raised as spin–orbit coupling raises r²SCAN's. The code is our DFT code, but for the channel's lattice and spin–orbit shift and the glass's ε∞, which are VASP's.", "check_against_measurements": {"summary": "This method failed its check, against internal photoemission from one group on 12 channels and photoemission from seven groups on silicon. Between channels, a change in the insulator's conduction edge over the channel's valence edge was 0.68 eV off (root mean square), where 0.5 was allowed and predicting no change gives 0.70. A change of insulator was 0.69 eV off for electrons, against 0.64, and 0.87 for holes, against 0.92. Without silica, both were about twice as far off as predicting no change. Against internal photoemission, the conduction edges of insulators other than silica lay 0.5 eV too low on silicon, on average, and 0.5 eV too high on germanium. Barriers for holes were 0.7 eV too high on average, and Al₂O₃'s and HfO₂'s on silicon 0.9 to 2.3 eV too high. Nine of the alloy channels weren't compared, SiGe among them. The channel's gap, which the barrier for electrons subtracts, is unchecked, as are the density, the permittivity and the bonds.", "properties": {}}, "caveats": ["The potential feels no long-range field, and it sets where the ions near the interface end up, and so the interface's dipole. Melting eight pairs again in r²SCAN moved their mean barriers by up to 0.7 eV, and the standard errors leave that out.", "A stack has a gap if r²SCAN gives it over 0.3 eV at its one k-point. The others are averaged in, and the mean is unsound if they are the majority.", "By our own rule, a cell is partly crystallised if its cations' strongest Bragg peak is over half a perfect crystal's. Glassy ones have 0.15 to 0.4 of it, and some lie between.", "The hybrid's gaps of these glasses can miss those of real films by about 2 eV either way. Silica's is 9.9 eV against a measured 8.9 (Afanas'ev and Stesmans, 2000)."], "this_stack": {"electron_barrier_ev": 3.255, "hole_barrier_ev": 3.377, "r2scan_gap_at_one_k_point_ev": 1.746}, "mean_of_all_stacks": {"electron_barrier_ev": 2.829, "hole_barrier_ev": 3.803, "percent_with_a_gap": 100.0}, "partly_crystallised": false, "strongest_bragg_peak_of_the_cations": 0.167, "mean_atom_of_the_channel_faces": {"bonds_to_insulator_anions": 1.938, "bonds_to_insulator_cations": 0.125, "bonds_along_the_face": 0.0, "share_with_under_four_bonds": 0.125}, "largest_force_left_ev_angstrom": 0.329, "quench_ps": 13.8, "structure_from_learned_potential": {"lattice_angstrom": [[11.115, 0.0, 0.0], [0.0, 11.115, 0.0], [0.0, 0.0, 32.44]], "sites_fractional": [["Ga", 0.952, 0.9538, 0.4292], ["Ga", 0.2682, 0.2543, 0.4184], ["Ga", 0.0179, 0.4629, 0.4311], ["Ga", 0.2668, 0.7885, 0.4316], ["Ga", 0.5011, 0.9764, 0.4344], ["Ga", 0.77, 0.2757, 0.4288], ["Ga", 0.4825, 0.4907, 0.4284], ["Ga", 0.7906, 0.7954, 0.4279], ["P", 0.1301, 0.3683, 0.3791], ["As", 0.3904, 0.1129, 0.3848], ["P", 0.1216, 0.8807, 0.3868], ["As", 0.3722, 0.6355, 0.3872], ["P", 0.6229, 0.3768, 0.3871], ["As", 0.8741, 0.1251, 0.3873], ["P", 0.6326, 0.8793, 0.3851], ["As", 0.8906, 0.62, 0.3923], ["Ga", 0.0013, 0.245, 0.3419], ["Ga", 0.2435, 0.0007, 0.3438], ["Ga", 0.0081, 0.7463, 0.3453], ["Ga", 0.2495, 0.5073, 0.3427], ["Ga", 0.5084, 0.2495, 0.3431], ["Ga", 0.7447, 0.0063, 0.343], ["Ga", 0.5083, 0.7524, 0.3444], ["Ga", 0.7509, 0.5057, 0.3464], ["P", 0.125, 0.125, 0.2998], ["As", 0.375, 0.375, 0.2998], ["P", 0.125, 0.625, 0.2998], ["As", 0.375, 0.875, 0.2998], ["P", 0.625, 0.125, 0.2998], ["As", 0.875, 0.375, 0.2998], ["P", 0.625, 0.625, 0.2998], ["As", 0.875, 0.875, 0.2998], ["Ga", 0.0044, 0.0, 0.257], ["Ga", 0.2456, 0.25, 0.257], ["Ga", 0.0044, 0.5, 0.257], ["Ga", 0.2456, 0.75, 0.257], ["Ga", 0.5044, 0.0, 0.257], ["Ga", 0.7456, 0.25, 0.257], ["Ga", 0.5044, 0.5, 0.257], ["Ga", 0.7456, 0.75, 0.257], ["P", 0.125, 0.375, 0.2142], ["As", 0.375, 0.125, 0.2142], ["P", 0.125, 0.875, 0.2142], ["As", 0.375, 0.625, 0.2142], ["P", 0.625, 0.375, 0.2142], ["As", 0.875, 0.125, 0.2142], ["P", 0.625, 0.875, 0.2142], ["As", 0.875, 0.625, 0.2142], ["Ga", 0.0044, 0.25, 0.1713], ["Ga", 0.2456, 0.0, 0.1713], ["Ga", 0.0044, 0.75, 0.1713], ["Ga", 0.2456, 0.5, 0.1713], ["Ga", 0.5044, 0.25, 0.1713], ["Ga", 0.7456, 0.0, 0.1713], ["Ga", 0.5044, 0.75, 0.1713], ["Ga", 0.7456, 0.5, 0.1713], ["P", 0.125, 0.125, 0.1285], ["As", 0.375, 0.375, 0.1285], ["P", 0.125, 0.625, 0.1285], ["As", 0.375, 0.875, 0.1285], ["P", 0.625, 0.125, 0.1285], ["As", 0.875, 0.375, 0.1285], ["P", 0.625, 0.625, 0.1285], ["As", 0.875, 0.875, 0.1285], ["Ga", 0.0078, 0.9965, 0.0848], ["Ga", 0.2477, 0.2475, 0.0857], ["Ga", 0.0107, 0.4936, 0.0818], ["Ga", 0.2525, 0.7435, 0.0844], ["Ga", 0.5072, 0.9967, 0.09], ["Ga", 0.75, 0.2477, 0.0864], ["Ga", 0.5057, 0.5018, 0.0837], ["Ga", 0.7547, 0.7393, 0.0862], ["P", 0.1325, 0.3583, 0.0377], ["As", 0.3692, 0.1056, 0.0494], ["P", 0.1271, 0.865, 0.0399], ["As", 0.3814, 0.626, 0.037], ["P", 0.6332, 0.3718, 0.0414], ["As", 0.8828, 0.1264, 0.0424], ["P", 0.6298, 0.8712, 0.0508], ["As", 0.8817, 0.6245, 0.0376], ["Ga", 0.9925, 0.2411, 0.99], ["Ga", 0.2587, 0.9726, 0.9977], ["Ga", 0.0357, 0.7301, 0.9922], ["Ga", 0.2397, 0.4997, 0.996], ["Ga", 0.5138, 0.2177, 0.0134], ["Ga", 0.7409, 0.9988, 0.0093], ["Ga", 0.5048, 0.7861, 0.0021], ["Ga", 0.7846, 0.4615, 0.9983], ["O", 0.1368, 0.6232, 0.7103], ["O", 0.2856, 0.1414, 0.674], ["O", 0.5928, 0.672, 0.5377], ["O", 0.4102, 0.0622, 0.9179], ["O", 0.1287, 0.4703, 0.473], ["O", 0.5478, 0.5082, 0.9182], ["O", 0.7722, 0.5214, 0.943], ["O", 0.9217, 0.3859, 0.9734], ["O", 0.1329, 0.4108, 0.7637], ["O", 0.7261, 0.0549, 0.5329], ["O", 0.0571, 0.1864, 0.8717], ["Si", 0.2414, 0.3822, 0.4825], ["Si", 0.0477, 0.2092, 0.5698], ["O", 0.2817, 0.5107, 0.5968], ["O", 0.3304, 0.2783, 0.6005], ["Si", 0.2108, 0.748, 0.7086], ["O", 0.2967, 0.2101, 0.7703], ["Si", 0.0687, 0.5017, 0.8004], ["O", 0.9119, 0.5962, 0.8788], ["O", 0.7246, 0.2462, 0.4842], ["O", 0.858, 0.0764, 0.8722], ["O", 0.0846, 0.4061, 0.903], ["O", 0.8876, 0.3773, 0.4533], ["O", 0.4813, 0.0749, 0.8059], ["O", 0.9654, 0.7199, 0.5053], ["Si", 0.9804, 0.0933, 0.8991], ["O", 0.2235, 0.1172, 0.9707], ["Hf", 0.8066, 0.4734, 0.8223], ["Si", 0.9701, 0.8686, 0.7061], ["O", 0.9313, 0.9641, 0.5522], ["O", 0.4005, 0.0316, 0.7322], ["O", 0.3529, 0.3949, 0.4464], ["Si", 0.7185, 0.0519, 0.8679], ["Si", 0.4048, 0.5379, 0.9165], ["O", 0.4496, 0.8845, 0.8566], ["O", 0.115, 0.8579, 0.71], ["O", 0.2955, 0.4013, 0.5276], ["O", 0.7245, 0.4102, 0.8709], ["O", 0.4354, 0.243, 0.9606], ["O", 0.9677, 0.4961, 0.5403], ["Si", 0.8275, 0.706, 0.861], ["Hf", 0.8569, 0.6354, 0.6463], ["O", 0.5212, 0.1818, 0.6857], ["O", 0.3074, 0.753, 0.7478], ["O", 0.2727, 0.9825, 0.7981], ["O", 0.2182, 0.8885, 0.944], ["O", 0.9749, 0.6066, 0.7841], ["O", 0.0177, 0.5354, 0.6379], ["O", 0.1843, 0.7101, 0.4712], ["O", 0.6871, 0.7526, 0.4684], ["Si", 0.6383, 0.1433, 0.5083], ["O", 0.1144, 0.1153, 0.5397], ["Si", 0.896, 0.6263, 0.5353], ["Si", 0.0404, 0.0005, 0.5212], ["O", 0.5347, 0.85, 0.7827], ["O", 0.4374, 0.9687, 0.657], ["O", 0.6708, 0.9888, 0.9127], ["Hf", 0.5781, 0.1573, 0.9291], ["O", 0.2889, 0.7712, 0.667], ["O", 0.2205, 0.4066, 0.6738], ["Hf", 0.1975, 0.2567, 0.6418], ["O", 0.6293, 0.3953, 0.6965], ["Si", 0.4235, 0.8232, 0.6581], ["Si", 0.5349, 0.944, 0.8202], ["Si", 0.5975, 0.3274, 0.5752], ["O", 0.4932, 0.4278, 0.5717], ["O", 0.8371, 0.5236, 0.6977], ["O", 0.1095, 0.3372, 0.5828], ["Si", 0.6744, 0.4375, 0.9164], ["Hf", 0.0705, 0.4597, 0.6943], ["O", 0.9775, 0.4162, 0.8247], ["O", 0.099, 0.5771, 0.9749], ["O", 0.4677, 0.7798, 0.6136], ["O", 0.5763, 0.5353, 0.4706], ["O", 0.7951, 0.888, 0.971], ["Si", 0.33, 0.5391, 0.8249], ["Si", 0.4136, 0.084, 0.6858], ["Si", 0.6315, 0.268, 0.6715], ["Si", 0.6517, 0.6356, 0.4947], ["O", 0.7192, 0.3891, 0.5589], ["O", 0.041, 0.9619, 0.8957], ["Hf", 0.8422, 0.3705, 0.5174], ["O", 0.0198, 0.2882, 0.6776], ["O", 0.9144, 0.7834, 0.6703], ["Si", 0.7142, 0.4832, 0.7243], ["Hf", 0.1117, 0.5228, 0.5846], ["O", 0.7607, 0.4203, 0.7672], ["Hf", 0.9092, 0.1426, 0.66], ["O", 0.6231, 0.1032, 0.9869], ["O", 0.2175, 0.811, 0.8748], ["O", 0.0541, 0.148, 0.6159], ["O", 0.5066, 0.7715, 0.6953], ["Si", 0.9737, 0.7574, 0.7894], ["O", 0.7376, 0.6368, 0.8299], ["Si", 0.1124, 0.7466, 0.512], ["Si", 0.3228, 0.166, 0.9393], ["O", 0.1322, 0.8883, 0.5199], ["Si", 0.2498, 0.336, 0.787], ["O", 0.924, 0.2436, 0.5469], ["O", 0.7606, 0.211, 0.6817], ["O", 0.3972, 0.6614, 0.8115], ["O", 0.6859, 0.638, 0.6363], ["Si", 0.7053, 0.8557, 0.934], ["O", 0.0272, 0.752, 0.9337], ["O", 0.384, 0.8808, 0.4518], ["O", 0.6762, 0.9617, 0.8324], ["O", 0.1096, 0.7964, 0.7953], ["O", 0.2006, 0.3247, 0.8334], ["O", 0.2043, 0.2457, 0.4697], ["O", 0.9387, 0.0062, 0.6965], ["O", 0.3281, 0.4674, 0.9506], ["Si", 0.3513, 0.4008, 0.5748], ["Hf", 0.6249, 0.7394, 0.592], ["Si", 0.1171, 0.8484, 0.9106], ["O", 0.3621, 0.4954, 0.8705], ["O", 0.6268, 0.5922, 0.7403], ["O", 0.9133, 0.8198, 0.75], ["O", 0.6623, 0.312, 0.9411], ["O", 0.4018, 0.898, 0.9809], ["O", 0.6154, 0.2865, 0.6223], ["O", 0.8644, 0.6656, 0.5815], ["Hf", 0.4969, 0.7086, 0.7504], ["O", 0.2638, 0.2497, 0.9047], ["Hf", 0.3862, 0.8564, 0.9164], ["O", 0.563, 0.2189, 0.5428], ["Si", 0.8004, 0.9977, 0.5716], ["O", 0.5631, 0.0786, 0.4727], ["O", 0.7244, 0.8815, 0.586], ["Hf", 0.2724, 0.8127, 0.8124], ["O", 0.5759, 0.8006, 0.9474], ["O", 0.8204, 0.0842, 0.6107], ["Si", 0.1492, 0.2949, 0.8786], ["O", 0.9074, 0.794, 0.8322], ["O", 0.9927, 0.0315, 0.4756], ["O", 0.1833, 0.5679, 0.8223], ["O", 0.7661, 0.7795, 0.8979], ["Hf", 0.9783, 0.5176, 0.9303], ["O", 0.7846, 0.5702, 0.507], ["O", 0.6358, 0.1688, 0.8712], ["O", 0.1397, 0.6703, 0.553], ["O", 0.3563, 0.4363, 0.7899], ["O", 0.9649, 0.1426, 0.9452], ["Si", 0.3612, 0.0782, 0.7767], ["O", 0.3848, 0.6813, 0.9208]]}, "structure_after_r2scan": {"lattice_angstrom": [[11.115, 0.0, 0.0], [0.0, 11.115, 0.0], [0.0, 0.0, 32.44]], "sites_fractional": [["Ga", 0.9975, 0.9972, 0.4249], ["Ga", 0.2632, 0.2526, 0.4148], ["Ga", 0.0172, 0.4525, 0.4349], ["Ga", 0.2668, 0.7767, 0.4342], ["Ga", 0.488, 0.9757, 0.4356], ["Ga", 0.7621, 0.2765, 0.43], ["Ga", 0.4748, 0.4759, 0.43], ["Ga", 0.7449, 0.7491, 0.4203], ["P", 0.1252, 0.3722, 0.3789], ["As", 0.3893, 0.1116, 0.3842], ["P", 0.1288, 0.8775, 0.3869], ["As", 0.3728, 0.6291, 0.3893], ["P", 0.6206, 0.3744, 0.3868], ["As", 0.8696, 0.1297, 0.3867], ["P", 0.6246, 0.883, 0.3849], ["As", 0.8935, 0.6158, 0.3925], ["Ga", 0.0016, 0.2464, 0.3407], ["Ga", 0.2459, 0.0023, 0.3425], ["Ga", 0.0049, 0.7484, 0.3444], ["Ga", 0.2493, 0.5078, 0.3426], ["Ga", 0.5074, 0.2482, 0.3423], ["Ga", 0.7446, 0.0027, 0.3419], ["Ga", 0.5039, 0.7479, 0.344], ["Ga", 0.748, 0.5036, 0.3454], ["P", 0.125, 0.125, 0.2998], ["As", 0.375, 0.375, 0.2998], ["P", 0.125, 0.625, 0.2998], ["As", 0.375, 0.875, 0.2998], ["P", 0.625, 0.125, 0.2998], ["As", 0.875, 0.375, 0.2998], ["P", 0.625, 0.625, 0.2998], ["As", 0.875, 0.875, 0.2998], ["Ga", 0.0044, 0.0, 0.257], ["Ga", 0.2456, 0.25, 0.257], ["Ga", 0.0044, 0.5, 0.257], ["Ga", 0.2456, 0.75, 0.257], ["Ga", 0.5044, 0.0, 0.257], ["Ga", 0.7456, 0.25, 0.257], ["Ga", 0.5044, 0.5, 0.257], ["Ga", 0.7456, 0.75, 0.257], ["P", 0.125, 0.375, 0.2142], ["As", 0.375, 0.125, 0.2142], ["P", 0.125, 0.875, 0.2142], ["As", 0.375, 0.625, 0.2142], ["P", 0.625, 0.375, 0.2142], ["As", 0.875, 0.125, 0.2142], ["P", 0.625, 0.875, 0.2142], ["As", 0.875, 0.625, 0.2142], ["Ga", 0.0044, 0.25, 0.1713], ["Ga", 0.2456, 0.0, 0.1713], ["Ga", 0.0044, 0.75, 0.1713], ["Ga", 0.2456, 0.5, 0.1713], ["Ga", 0.5044, 0.25, 0.1713], ["Ga", 0.7456, 0.0, 0.1713], ["Ga", 0.5044, 0.75, 0.1713], ["Ga", 0.7456, 0.5, 0.1713], ["P", 0.125, 0.125, 0.1285], ["As", 0.375, 0.375, 0.1285], ["P", 0.125, 0.625, 0.1285], ["As", 0.375, 0.875, 0.1285], ["P", 0.625, 0.125, 0.1285], ["As", 0.875, 0.375, 0.1285], ["P", 0.625, 0.625, 0.1285], ["As", 0.875, 0.875, 0.1285], ["Ga", 0.0049, 0.9986, 0.0849], ["Ga", 0.244, 0.2498, 0.0855], ["Ga", 0.0078, 0.4961, 0.0816], ["Ga", 0.2495, 0.7462, 0.0841], ["Ga", 0.5037, 0.9999, 0.0897], ["Ga", 0.7481, 0.2489, 0.0863], ["Ga", 0.5033, 0.5042, 0.0839], ["Ga", 0.7504, 0.743, 0.0859], ["P", 0.1266, 0.3607, 0.0376], ["As", 0.3642, 0.1074, 0.0491], ["P", 0.1204, 0.8668, 0.0404], ["As", 0.3779, 0.628, 0.0368], ["P", 0.6289, 0.3735, 0.0421], ["As", 0.8791, 0.1276, 0.0421], ["P", 0.624, 0.874, 0.05], ["As", 0.8739, 0.6253, 0.0378], ["Ga", 0.9854, 0.2453, 0.9895], ["Ga", 0.2456, 0.9795, 0.9974], ["Ga", 0.027, 0.7292, 0.9935], ["Ga", 0.2328, 0.5031, 0.9964], ["Ga", 0.5078, 0.2228, 0.0137], ["Ga", 0.7336, 0.0039, 0.0088], ["Ga", 0.4957, 0.7914, 0.0012], ["Ga", 0.7757, 0.4634, 0.9978], ["O", 0.1098, 0.6264, 0.7107], ["O", 0.2528, 0.1528, 0.6813], ["O", 0.5698, 0.6673, 0.537], ["O", 0.3986, 0.0693, 0.9202], ["O", 0.1245, 0.4535, 0.4775], ["O", 0.5345, 0.5215, 0.9185], ["O", 0.7611, 0.5272, 0.9433], ["O", 0.9127, 0.3902, 0.9735], ["O", 0.1135, 0.4137, 0.7643], ["O", 0.714, 0.0476, 0.5317], ["O", 0.0547, 0.1813, 0.8736], ["Si", 0.2328, 0.357, 0.4831], ["Si", 0.0256, 0.2056, 0.5706], ["O", 0.2624, 0.5011, 0.5911], ["O", 0.3073, 0.2694, 0.6051], ["Si", 0.1851, 0.7504, 0.7077], ["O", 0.2789, 0.216, 0.7709], ["Si", 0.0482, 0.503, 0.801], ["O", 0.8986, 0.6016, 0.8792], ["O", 0.7139, 0.2442, 0.4846], ["O", 0.8436, 0.092, 0.8701], ["O", 0.0699, 0.4072, 0.9035], ["O", 0.8797, 0.3763, 0.4546], ["O", 0.461, 0.0822, 0.8065], ["O", 0.9508, 0.716, 0.5037], ["Si", 0.9637, 0.0973, 0.8991], ["O", 0.2106, 0.1282, 0.9721], ["Hf", 0.7859, 0.4791, 0.8211], ["Si", 0.9444, 0.8706, 0.7057], ["O", 0.9142, 0.9552, 0.5548], ["O", 0.383, 0.0348, 0.7329], ["O", 0.3442, 0.3803, 0.4471], ["Si", 0.7042, 0.0633, 0.8663], ["Si", 0.3908, 0.5478, 0.9162], ["O", 0.4353, 0.8937, 0.8575], ["O", 0.0897, 0.8607, 0.7083], ["O", 0.2882, 0.3558, 0.5279], ["O", 0.7055, 0.4193, 0.8707], ["O", 0.4247, 0.2507, 0.9622], ["O", 0.9514, 0.4951, 0.5405], ["Si", 0.8138, 0.7102, 0.861], ["Hf", 0.8309, 0.6408, 0.6446], ["O", 0.4916, 0.1865, 0.6846], ["O", 0.2845, 0.7579, 0.7459], ["O", 0.2517, 0.9892, 0.7982], ["O", 0.203, 0.9033, 0.9425], ["O", 0.9535, 0.6079, 0.7847], ["O", 0.9901, 0.5387, 0.6376], ["O", 0.171, 0.7038, 0.4715], ["O", 0.6525, 0.7289, 0.4642], ["Si", 0.628, 0.1403, 0.5082], ["O", 0.0901, 0.1115, 0.5396], ["Si", 0.881, 0.626, 0.535], ["Si", 0.0207, 0.9916, 0.5232], ["O", 0.5109, 0.857, 0.7829], ["O", 0.3912, 0.9793, 0.6553], ["O", 0.6633, 0.9993, 0.9116], ["Hf", 0.5669, 0.1657, 0.9292], ["O", 0.2632, 0.7691, 0.6657], ["O", 0.1877, 0.4167, 0.6703], ["Hf", 0.1685, 0.257, 0.644], ["O", 0.6051, 0.3967, 0.6956], ["Si", 0.3928, 0.8332, 0.6565], ["Si", 0.5169, 0.9519, 0.8202], ["Si", 0.5825, 0.3223, 0.5756], ["O", 0.4729, 0.4163, 0.5733], ["O", 0.8093, 0.53, 0.6962], ["O", 0.0877, 0.3342, 0.583], ["Si", 0.6595, 0.4477, 0.9165], ["Hf", 0.0399, 0.4653, 0.6936], ["O", 0.9552, 0.417, 0.8243], ["O", 0.0903, 0.5774, 0.9762], ["O", 0.4406, 0.7908, 0.6122], ["O", 0.5639, 0.5065, 0.4751], ["O", 0.7828, 0.8927, 0.97], ["Si", 0.3097, 0.5464, 0.8248], ["Si", 0.3825, 0.0909, 0.6868], ["Si", 0.6071, 0.2673, 0.6719], ["Si", 0.6303, 0.6184, 0.496], ["O", 0.7008, 0.3904, 0.5591], ["O", 0.0111, 0.9602, 0.8981], ["Hf", 0.8253, 0.37, 0.5185], ["O", 0.991, 0.2909, 0.6781], ["O", 0.8873, 0.7877, 0.6696], ["Si", 0.6862, 0.4898, 0.7227], ["Hf", 0.091, 0.5201, 0.5855], ["O", 0.7329, 0.4311, 0.7663], ["Hf", 0.8819, 0.1438, 0.661], ["O", 0.6164, 0.1101, 0.9866], ["O", 0.1961, 0.8186, 0.8736], ["O", 0.0303, 0.1455, 0.6168], ["O", 0.4816, 0.7909, 0.6936], ["Si", 0.9542, 0.7592, 0.7886], ["O", 0.7219, 0.6428, 0.8302], ["Si", 0.0973, 0.7419, 0.5119], ["Si", 0.3118, 0.175, 0.9408], ["O", 0.1174, 0.8842, 0.52], ["Si", 0.231, 0.3412, 0.7875], ["O", 0.9016, 0.2406, 0.5481], ["O", 0.7327, 0.2057, 0.6841], ["O", 0.373, 0.6701, 0.8107], ["O", 0.6594, 0.6419, 0.6344], ["Si", 0.6931, 0.8655, 0.9327], ["O", 0.0205, 0.7509, 0.9349], ["O", 0.3786, 0.8744, 0.4547], ["O", 0.659, 0.9723, 0.8313], ["O", 0.0905, 0.7978, 0.7929], ["O", 0.1834, 0.3304, 0.8342], ["O", 0.1901, 0.227, 0.4647], ["O", 0.9126, 0.0094, 0.6976], ["O", 0.317, 0.4738, 0.9501], ["Si", 0.3321, 0.3828, 0.5753], ["Hf", 0.5951, 0.7419, 0.5909], ["Si", 0.1006, 0.8539, 0.9107], ["O", 0.3471, 0.506, 0.8703], ["O", 0.5967, 0.5993, 0.7368], ["O", 0.8899, 0.8194, 0.7495], ["O", 0.6469, 0.3224, 0.9416], ["O", 0.3844, 0.897, 0.9818], ["O", 0.6018, 0.2815, 0.6224], ["O", 0.8466, 0.6682, 0.5804], ["Hf", 0.4721, 0.7213, 0.7477], ["O", 0.2564, 0.258, 0.9053], ["Hf", 0.3728, 0.8653, 0.9167], ["O", 0.5533, 0.2122, 0.5434], ["Si", 0.7813, 0.9935, 0.5723], ["O", 0.5525, 0.0792, 0.4721], ["O", 0.7016, 0.8792, 0.5862], ["Hf", 0.2507, 0.8193, 0.8117], ["O", 0.5611, 0.8152, 0.9459], ["O", 0.7975, 0.0825, 0.6108], ["Si", 0.1381, 0.297, 0.8797], ["O", 0.8925, 0.7981, 0.8319], ["O", 0.9632, 0.0119, 0.4773], ["O", 0.1617, 0.5704, 0.8233], ["O", 0.7518, 0.7855, 0.8973], ["Hf", 0.9682, 0.5236, 0.9305], ["O", 0.7687, 0.569, 0.5074], ["O", 0.6192, 0.1784, 0.8709], ["O", 0.1194, 0.668, 0.5537], ["O", 0.3368, 0.4423, 0.7904], ["O", 0.9462, 0.1495, 0.9449], ["Si", 0.3421, 0.0838, 0.777], ["O", 0.3674, 0.6905, 0.9215]]}, "definitions": "The barrier for holes is the channel's valence edge less the insulator's, and that for electrons is the insulator's conduction edge less the channel's. By our own rule, the glass's valence edge passes over one filled level for every 20 anions, which in oxides usually puts it 0.2 to 0.7 eV under the highest, and with nitrogen can put it further. Its conduction edge passes over up to as many empty levels that are spread over fewer than ten atoms.", "run_times": ["r²SCAN and HSE06 on the channel's crystal in our DFT code (8 atoms): 49 s on 16 vCPUs (AMD EPYC).", "melt, quench and vibrations of the glass with PET-MAD, 6 runs (111 atoms): 2,100 to 2,562 s each on 4 vCPUs (AMD EPYC).", "r²SCAN relaxation of the glass in our DFT code, 6 runs (111 atoms): 136 to 384 s each on 16 vCPUs (AMD EPYC, Intel Xeon).", "levels of the glass in our DFT code, once with HSE06 and twice with dielectric-dependent PBE0, 6 runs (111 atoms): 381 to 595 s each on 16 vCPUs (AMD EPYC, Intel Xeon).", "melt and quench of the insulator on the channel with PET-MAD, 10 runs (232 atoms): 593 to 1,825 s each on 16 vCPUs (AMD EPYC, Intel Xeon).", "r²SCAN relaxation of the stack in our DFT code, 10 runs (232 atoms): 193 to 755 s each on 16 vCPUs (AMD EPYC, Intel Xeon)."]}